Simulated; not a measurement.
{"formula": "C10H6CuN4O4", "space_group": "P2_1/c", "property": "Bader charges", "method": {"name": "r²SCAN+rVV10, with Bader's analysis of the density", "program": "our DFT code", "known_error": "In our tests on over 100 crystals, our DFT code's and VASP's mean charges of an element differed by 0.01 e in the median, and by about 0.3 e at most, in perchlorates, where our DFT code's match a calculation with all the electrons."}, "notes": ["Sites are numbered by element in the order of the structure's list, and are given only where an element's atoms differ by 0.05 e or more.", "A Bader charge is not an oxidation state: in a salt it's usually smaller, and in an alloy it also counts how the atoms share the space.", "Our own script averages the atoms' charges, and gives any maximum of the density on a bond between two like atoms of a non-metal or metalloid to those atoms.", "The remaining notes are on the crystal's structure and ground state.", "r²SCAN binds monovalent Cu in oxides too weakly against divalent Cu and the metal, by about 0.1 eV for each Cu atom in our test against measurement. So it makes Cu₂O unstable against CuO and Cu, though the real one is stable.", "Without a U, the gap in r²SCAN+rVV10 of a compound with moments on an open d shell can be several times too narrow.", "r²SCAN+rVV10 can choose the wrong magnetic order, or give one to a crystal that really has none."], "caution": "The crystal's structure or ground state is in some doubt; see the notes after the results.", "values": {"mean_charges_e": {"Cu": 1.19, "C": 0.8, "O": -1.23, "N": -1.3, "H": 0.15}, "charges_of_unlike_sites_e": {"C1": 0.53, "C2": -0.01, "C3": 0.55, "C4": 1.16, "C5": 1.77}, "mean_basin_volumes_Å3": {"Cu": 10.5, "C": 8.0, "O": 16.2, "N": 13.7, "H": 5.5}}, "structure": {"cell": {"a": 5.112, "b": 13.039, "c": 7.338, "beta": 91.19}, "sites": [["Cu", "2a", 0, 0, 0], ["C", "4e", 0.0174, 0.2274, 0.0474], ["C", "4e", 0.0842, 0.6762, 0.9904], ["C", "4e", 0.3241, 0.6714, 0.0825], ["C", "4e", 0.3344, 0.6559, 0.607], ["C", "4e", 0.4525, 0.5572, 0.6798], ["O", "4e", 0.3065, 0.0221, 0.157], ["O", "4e", 0.3289, 0.0574, 0.7467], ["N", "4e", 0.1093, 0.6438, 0.5122], ["N", "4e", 0.4498, 0.7446, 0.6417], ["H", "4e", -0.0202, 0.6082, 0.9455], ["H", "4e", 0.1967, 0.2163, 0.1267], ["H", "4e", 0.4168, 0.5985, 0.1128]], "relaxed_in": "r²SCAN+rVV10", "starting_structure": "a measured one from the Crystallography Open Database"}, "ground_state": {"method": "r²SCAN+rVV10", "program": "our DFT code", "energy_above_hull_meV_per_atom": 232, "magnetic_order": "ferromagnetic", "kind_of_order_is_decided_in_this_method": false}, "notes_on_the_results": {"notes": ["The remaining notes are on the crystal's structure and ground state.", "Its volume ends 6% smaller than in the measured structure from which it began. The calculation leaves out thermal and zero-point expansion.", "The magnetic order is undecided, since the lowest states are too close to rank with confidence."]}, "run_times": {"this_property": ["Our DFT code, r²SCAN+rVV10 single point with Bader charges (50 atoms, 80 k-points, spin-polarised): 66 s on 16 vCPUs (AMD EPYC)."]}}